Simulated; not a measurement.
{"formula": "BP", "space_group": "R-3m", "property": "lattice thermal conductivity", "of": {"temperature_K": 600}, "method": {"name": "the phonons' Boltzmann equation with three-phonon, four-phonon and isotope scattering, and wave-like tunnelling between branches, on forces from r²SCAN", "program": "The DFT code, phono3py 4.13 and FourPhonon 1.3, with our own scripts for the force constants", "known_error": "In our test of r²SCAN near 300 K on 44 crystals that are bonded in three dimensions, it lay typically 13% above single crystals' measured values and 50% above polycrystals', and one in ten was off by a factor of 2."}, "notes": ["The conductivity is a mean over directions, for the perfect lattice as it is at 0 K, whether or not that survives to this temperature.", "The force constants were fitted to the forces in 108 randomly displaced supercells, with Born charges found by perturbation theory with r²SCAN.", "The strongest bonds set the cubic forces' share, which says little of a loosely held atom.", "The carriers' medians are weighted by the heat that each mode carries, and that of the free path needn't be the product of the other two. These medians follow whichever modes still carry the heat, so more scattering can raise them.", "Branches are counted from the lowest at each wavevector.", "The phonons' mesh has 3,249 wavevectors, and a listed mode's share of the heat is that of all its equivalent wavevectors together. The modes nearest Γ also stand for the longer waves that the mesh misses, so their shares, and those of the lowest frequencies, depend on the mesh.", "The grains' walls are taken to scatter every phonon. The values by axis within one grain include tunnelling.", "Wavevectors q are in the reciprocal axes of the conventional cell."], "structure": {"cell": {"a": 3.213, "c": 15.731}, "sites": [["B", "6c", 0, 0, 0.0564], ["P", "6c", 0, 0, 0.43]], "relaxed_in": "r²SCAN", "starting_structure": "a calculated one from the Alexandria database"}, "values": {"conductivity_W_per_m_K": 140, "conductivity_by_axis_W_per_m_K": {"a": 150, "b": 150, "c": 120}, "isotopically_pure_conductivity_W_per_m_K": 150, "conductivity_in_100_nm_grains_W_per_m_K": 63, "conductivity_by_axis_within_one_100_nm_grain_W_per_m_K": {"a": 69, "b": 69, "c": 52}, "frequency_below_which_heat_is_carried_in_100_nm_grains_cm-1": {"50%": 269, "90%": 409}, "percent_of_heat_by_the_lowest_three_branches_in_100_nm_grains": 65, "lattice_thermal_diffusivity_mm2_per_s": 46, "isochoric_heat_capacity_MJ_per_m3_K": 3.03, "heat_carriers": {"median_free_path_nm": 99, "median_speed_km_per_s": 6.2, "median_lifetime_ps": 16, "percent_of_heat_capacity_that_carries_half_the_heat": 3.3}, "frequency_below_which_heat_is_carried_cm-1": {"50%": 208, "90%": 360}, "percent_of_heat_by_frequency_cm-1": {"0 to 50": 8, "50 to 100": 16, "100 to 150": 12, "150 to 200": 12, "200 to 250": 15, "250 to 300": 16, "300 to 350": 10, "350 to 400": 6, "400 to 450": 2, "over 450": 3}, "percent_of_heat_by_branch": {"1": 37, "2": 23, "3": 19, "4": 10, "5": 9, "6": 2, "7 to 12": 1}, "modes_that_carry_the_most_heat": [{"branch": 1, "at": "q = (0, 1/19, 1/3)", "equivalent_wavevectors": 6, "frequency_cm-1": 63, "speed_km_per_s": 6.6, "lifetime_ps": 620, "percent_of_heat": 5.3}, {"branch": 1, "at": "q = (1/19, 0, 0)", "equivalent_wavevectors": 6, "frequency_cm-1": 45, "speed_km_per_s": 7.0, "lifetime_ps": 380, "percent_of_heat": 3.8}, {"branch": 1, "at": "q = (1/19, 1/19, 0)", "equivalent_wavevectors": 6, "frequency_cm-1": 73, "speed_km_per_s": 6.5, "lifetime_ps": 370, "percent_of_heat": 2.5}, {"branch": 3, "at": "q = (1/19, 0, 0)", "equivalent_wavevectors": 6, "frequency_cm-1": 75, "speed_km_per_s": 12, "lifetime_ps": 74, "percent_of_heat": 2.1}, {"branch": 2, "at": "q = (1/19, 0, 0)", "equivalent_wavevectors": 6, "frequency_cm-1": 47, "speed_km_per_s": 7.4, "lifetime_ps": 180, "percent_of_heat": 1.9}, {"branch": 3, "at": "q = (1/19, 0, 1/3)", "equivalent_wavevectors": 6, "frequency_cm-1": 104, "speed_km_per_s": 11, "lifetime_ps": 61, "percent_of_heat": 1.4}, {"branch": 2, "at": "q = (0, 0, 1/3)", "equivalent_wavevectors": 2, "frequency_cm-1": 49, "speed_km_per_s": 6.7, "lifetime_ps": 350, "percent_of_heat": 1.4}, {"branch": 1, "at": "q = (0, 0, 1/3)", "equivalent_wavevectors": 2, "frequency_cm-1": 49, "speed_km_per_s": 6.7, "lifetime_ps": 350, "percent_of_heat": 1.4}], "heat_capacity_weighted_anharmonic_linewidth_percent_of_frequency": 0.38, "cubic_forces_at_classical_thermal_displacements_percent_of_harmonic": 15, "four_phonon_percent_of_heat_carrying_phonons_scattering": 6, "tunnelling_percent_of_conductivity": 0}, "ground_state": {"method": "r²SCAN", "program": "dft", "energy_above_hull_meV_per_atom": 107, "magnetic_order": "none"}, "notes_on_the_results": {"notes": ["The conductivity would be 7% higher without four-phonon scattering, and 4% lower in the relaxation-time approximation.", "Our own correction for the longest sound waves, which phono3py's mesh samples poorly, gives 9% of the conductivity.", "By the fitted force constants, the lowest optical mode at Γ is 211 cm⁻¹, moving the atoms mostly perpendicular to c, with 78% of its kinetic energy on P and 22% on B; and the lowest mode of the waves that double the cell, at q = (0, 0, 3/2), is 170 cm⁻¹, moving the atoms mostly perpendicular to c, with 72% of its kinetic energy on P and 28% on B. A mode can be low because its atoms are heavy, so these shares needn't show which atom is held most loosely.", "A separate calculation of its harmonic spectrum, by frozen waves, found no imaginary mode at its own wavevectors.", "The remaining notes are on the crystal's structure and ground state.", "The crystal lies 107 meV per atom above another structure of this formula, a measured one (COD 9008835) in space group F-43m.", "At its size, the gap in r²SCAN is typically 20 to 40% too narrow, by our tests, and can be under half the real one."]}, "run_times": {"this_property": ["Drawing of randomly displaced supercells: 1 s on 4 vCPUs (AMD EPYC).", "r²SCAN single point, 108 runs: from 5 s (20 atoms, 18 k-points) to 12 s (32 atoms, 18 k-points) on 4 vCPUs (AMD EPYC), summing to 15 min.", "r²SCAN single point, 4 runs (32 atoms): from 6 s (32 k-points) to 9 s (48 k-points) on 16 vCPUs (AMD EPYC), summing to 28 s.", "r²SCAN DFPT permittivity and Born charges with their ground state (4 atoms, 338 k-points, further k-points of its own for the field's response): 13 s on 4 vCPUs (AMD EPYC).", "phono3py and FourPhonon, phonon Boltzmann transport with three-phonon scattering and randomly sampled four-phonon processes, after a fit of force constants to given forces (4 atoms, 3,249 three-phonon q-points): 2.3 min on 16 vCPUs (Intel Xeon).", "Together these used 1.7 vCPU-hours."]}}